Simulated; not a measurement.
{"formula": "CICl2F3", "space_group": "Cmce", "property": "Bader charges", "method": {"name": "r²SCAN+rVV10, with Bader's analysis of the density", "program": "our DFT code", "known_error": "In our tests on over 100 crystals, our DFT code's and VASP's mean charges of an element differed by 0.01 e in the median, and by about 0.3 e at most, in perchlorates, where our DFT code's match a calculation with all the electrons."}, "notes": ["A Bader charge is not an oxidation state: in a salt it's usually smaller, and in an alloy it also counts how the atoms share the space.", "Our own script averages the atoms' charges, and gives any maximum of the density on a bond between two like atoms of a non-metal or metalloid to those atoms.", "The values leave out spin–orbit coupling.", "The remaining notes are on the crystal's structure and ground state.", "In a crystal of molecules, the gap in r²SCAN+rVV10 was typically 35 to 45% narrower than by G₀W₀ in our tests."], "values": {"mean_charges_e": {"C": 1.97, "I": 0.95, "Cl": -0.47, "F": -0.66}, "mean_basin_volumes_Å3": {"C": 3.6, "I": 30.1, "Cl": 31.3, "F": 14.9}}, "structure": {"cell": {"a": 6.784, "b": 8.006, "c": 20.997}, "sites": [["C", "8f", 0, 0.2033, 0.0654], ["I", "8f", 0, 0.1406, 0.1698], ["Cl", "8f", 0, 0.0536, 0.6932], ["Cl", "8f", 0, 0.1502, 0.8704], ["F", "8f", 0, 0.1345, 0.5569], ["F", "16g", 0.1591, 0.1363, 0.0402]], "relaxed_in": "r²SCAN+rVV10", "starting_structure": "a measured one from the Crystallography Open Database"}, "ground_state": {"method": "r²SCAN+rVV10", "program": "our DFT code", "energy_above_hull_meV_per_atom": 149, "magnetic_order": "none"}, "run_times": {"this_property": ["Our DFT code, r²SCAN+rVV10 single point with Bader charges (28 atoms, 72 k-points): 45 s on 16 vCPUs (Intel Xeon)."]}}